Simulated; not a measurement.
{"material": "amorphous Al₅₂Hf₃₂Si₁₆ oxynitride with 10% N", "family": "amorphous high-κ oxides", "design": {"base": "Al", "second": "Hf", "second_percent": 32, "third": "Si", "third_percent": 16, "fourth": null, "fourth_percent": 0, "nitrogen": 10}, "nominal_atomic_percent": {"Al": 19.57, "Hf": 12.04, "N": 6.24, "O": 56.13, "Si": 6.02}, "method": "One cell of this glass, which learned potentials quenched from the melt and DFT then relaxed. One cell's values scatter about the glass's. Springs kept the hot anions from pairing. So fast a quench leaves more disorder than a real glass has, and the composition may really crystallise or unmix. VASP then calculated the cells in r²SCAN+rVV10 at one k-point, without spin. A cell counts as relaxed if no force is over 0.15 eV/Å. A learned potential proposes how the ions follow a strain or a field, and directions in which it slides are pinned. That can leave one cell's modulus a fifth too high. The moduli are Voigt's averages, an upper bound. Neighbours are counted within 1.32 times the cation's usual distance to its three nearest anions, and their means are over the cations. The mean bond length averages each kind of bond's median. The formation energy is from the elements' crystals and molecules, whose runs had their own cutoff and k-meshes, with no correction. The electrons' responses are plain r²SCAN's. The spectrum is of independent electrons on a finer mesh, with the empty bands raised by HSE06's shift. Tauc's line is fitted where α is 30,000 to 200,000 per cm, and no gap is given where it ends well below the cells' lowest transitions. The index is at 633 nm, from ε∞ in a finite field, with that spectrum's dispersion.", "check_against_measurements": {"summary": "Against measurements on dense films and bulk glasses of oxides and oxynitrides, this method's mean error, and its root-mean-square error in a change, were: density 1% low and 5% (45 cases); Young's modulus 18% low and 21% (29 cases); index 1% high and 3% (34 cases); dielectric constant κ 3% low and 37% (76 cases); Tauc gap 13% low and 23% (31 cases, and 1 with no value). Over amorphous materials of all sorts, they were 1% high and 2% for 50 bond lengths, and 1% high and 13% for 53 coordination numbers. No formation energy or thermal conductivity was compared.", "properties": {"density": {"bar": "met", "least_change_taken_as_resolved": "12%"}, "Young's modulus": {"bar": "missed, with an error in a change of 21% (23% among films), against a bar of 11% and 64% for predicting no change", "least_change_taken_as_resolved": "26%"}, "refractive index": {"bar": "missed, with an error in a change of 4.1% among films, against a bar of 3.5% and 19% for predicting no change", "least_change_taken_as_resolved": "7%"}, "dielectric constant κ": {"bar": "missed, with an error in a change of 37% (45% among films), against a bar of 15% and 90% for predicting no change", "least_change_taken_as_resolved": "57%"}, "Tauc gap": {"bar": "missed, with an error in a change of 23%, against a bar of 9% and 39% for predicting no change", "least_change_taken_as_resolved": "26%"}, "mean bond length": {"bar": "missed, with an error in a change of 2.7% among films, against a bar of 2% and 22% for predicting no change", "least_change_taken_as_resolved": "4%"}, "mean coordination number": {"bar": "missed, with an error in a change of 13% (15% among films), against a bar of 10% and 69% for predicting no change", "least_change_taken_as_resolved": "17%"}}}, "atoms_in_the_cell": {"Al": 20, "Hf": 12, "N": 6, "O": 57, "Si": 6}, "density_g_per_cm3": 5.412, "youngs_modulus_gpa": 141.356, "mean_coordination": 4.895, "mean_bond_length_angstrom": 1.901, "formation_energy_ev_per_atom": -3.147, "bulk_modulus_gpa": 115.42, "shear_modulus_gpa": 54.54, "failures": [], "structure_from_the_learned_potential": {"cubic_cell_side_angstrom": 10.593, "positions_angstrom": {"Al": [[5.37, 6.507, 8.246], [2.68, 1.204, 3.816], [0.325, 8.386, 7.609], [10.399, 6.15, 10.146], [7.759, 1.193, 4.786], [2.078, 4.177, 3.686], [8.855, 1.023, 1.832], [2.509, 4.833, 0.451], [1.726, 7.999, 10.463], [2.321, 5.93, 8.243], [8.966, 4.08, 8.527], [8.412, 10.221, 7.561], [2.18, 0.249, 6.789], [10.527, 0.318, 5.456], [8.889, 5.822, 1.822], [6.801, 4.471, 10.546], [7.414, 1.812, 9.621], [0.013, 6.463, 4.659], [4.977, 2.317, 4.316], [6.907, 3.267, 6.582]], "Hf": [[5.366, 0.745, 7.451], [1.434, 9.106, 3.224], [8.522, 8.775, 3.4], [3.198, 0.146, 0.648], [8.606, 6.515, 6.885], [9.743, 3.512, 4.346], [6.709, 4.692, 3.506], [3.65, 4.136, 6.191], [6.044, 7.19, 0.821], [5.329, 9.594, 3.282], [9.104, 9.059, 10.291], [3.56, 6.661, 3.226]], "N": [[7.017, 5.473, 1.485], [3.719, 10.127, 7.349], [5.014, 10.044, 1.217], [3.128, 2.824, 4.528], [1.689, 6.167, 10.01], [2.7, 9.387, 9.865]], "O": [[0.582, 10.048, 6.994], [7.196, 10.399, 3.792], [2.639, 5.072, 2.231], [3.777, 4.382, 9.932], [1.742, 4.393, 7.267], [9.061, 1.555, 3.52], [10.513, 7.2, 6.33], [10.148, 4.861, 0.876], [10.226, 3.014, 8.127], [2.039, 1.848, 7.431], [8.998, 8.555, 7.906], [10.256, 9.644, 4.169], [1.543, 3.376, 0.342], [6.72, 9.757, 7.075], [9.183, 9.844, 1.596], [8.693, 4.395, 2.932], [4.669, 7.97, 8.814], [1.184, 8.446, 1.443], [7.048, 8.911, 10.455], [2.058, 0.447, 2.336], [9.017, 5.45, 5.287], [1.797, 0.219, 4.988], [3.464, 8.731, 3.248], [7.691, 4.628, 7.421], [2.179, 7.759, 7.767], [8.184, 3.492, 9.948], [0.224, 2.282, 5.729], [0.217, 8.253, 9.466], [7.357, 0.955, 0.762], [3.982, 5.647, 7.595], [3.59, 1.707, 10.185], [4.198, 6.947, 1.258], [7.95, 8.111, 5.327], [5.577, 3.998, 5.589], [3.145, 5.387, 4.798], [6.518, 7.071, 7.007], [5.992, 1.476, 5.604], [5.407, 6.152, 3.655], [5.886, 3.041, 3.037], [7.952, 2.974, 5.197], [9.471, 6.984, 3.17], [5.878, 2.996, 10.172], [0.683, 4.829, 4.593], [4.39, 0.738, 3.691], [1.487, 7.296, 4.008], [6.262, 5.932, 9.637], [0.691, 3.196, 2.814], [7.178, 2.005, 7.824], [5.959, 0.47, 9.392], [9.128, 7.102, 0.451], [8.834, 0.415, 6.035], [9.861, 2.077, 0.921], [9.616, 5.733, 8.619], [4.545, 2.709, 7.892], [6.792, 8.223, 2.462], [5.307, 8.683, 5.125], [8.66, 0.241, 9.209]], "Si": [[4.369, 2.951, 9.54], [3.377, 8.849, 8.418], [6.529, 8.444, 6.078], [0.884, 2.916, 7.165], [0.23, 3.31, 1.219], [6.293, 10.355, 0.23]]}}, "structure_relaxed_by_dft": {"cubic_cell_side_angstrom": 10.568, "positions_angstrom": {"Al": [[5.362, 6.484, 8.239], [2.663, 1.217, 3.793], [0.321, 8.353, 7.58], [10.388, 6.149, 10.114], [7.734, 1.192, 4.778], [2.071, 4.177, 3.703], [8.838, 1.016, 1.828], [2.526, 4.833, 0.472], [1.738, 7.981, 10.435], [2.311, 5.913, 8.221], [8.948, 4.074, 8.519], [8.39, 10.196, 7.547], [2.177, 0.239, 6.762], [10.49, 0.321, 5.436], [8.869, 5.8, 1.803], [6.789, 4.46, 10.545], [7.414, 1.806, 9.605], [10.566, 6.451, 4.631], [4.965, 2.331, 4.299], [6.886, 3.257, 6.574]], "Hf": [[5.357, 0.744, 7.436], [1.418, 9.103, 3.216], [8.485, 8.749, 3.386], [3.161, 0.146, 0.635], [8.571, 6.492, 6.857], [9.716, 3.5, 4.329], [6.725, 4.698, 3.538], [3.644, 4.124, 6.19], [6.002, 7.191, 0.806], [5.303, 9.584, 3.267], [9.098, 9.03, 10.267], [3.55, 6.655, 3.243]], "N": [[6.993, 5.482, 1.496], [3.726, 10.087, 7.299], [4.981, 9.994, 1.192], [3.121, 2.822, 4.531], [1.701, 6.15, 9.993], [2.679, 9.382, 9.807]], "O": [[0.579, 10.018, 6.974], [7.168, 10.379, 3.79], [2.637, 5.056, 2.249], [3.794, 4.381, 9.929], [1.728, 4.383, 7.255], [9.05, 1.54, 3.518], [10.477, 7.171, 6.3], [10.148, 4.847, 0.869], [10.2, 2.996, 8.123], [2.05, 1.842, 7.412], [8.969, 8.525, 7.885], [10.213, 9.614, 4.167], [1.577, 3.36, 0.353], [6.701, 9.73, 7.06], [9.158, 9.814, 1.6], [8.681, 4.358, 2.891], [4.662, 7.947, 8.817], [1.17, 8.467, 1.416], [7.044, 8.88, 10.421], [2.031, 0.458, 2.325], [8.94, 5.436, 5.236], [1.789, 0.218, 4.963], [3.442, 8.726, 3.243], [7.67, 4.616, 7.412], [2.174, 7.728, 7.732], [8.176, 3.485, 9.943], [0.22, 2.267, 5.721], [0.223, 8.211, 9.431], [7.339, 0.944, 0.767], [3.973, 5.634, 7.584], [3.597, 1.687, 10.142], [4.152, 6.922, 1.253], [7.925, 8.088, 5.311], [5.566, 3.995, 5.574], [3.128, 5.386, 4.809], [6.495, 7.052, 6.995], [5.971, 1.479, 5.591], [5.404, 6.15, 3.67], [5.9, 3.047, 3.033], [7.923, 2.972, 5.18], [9.44, 6.962, 3.152], [5.882, 2.977, 10.151], [0.667, 4.819, 4.597], [4.377, 0.76, 3.658], [1.47, 7.276, 3.971], [6.26, 5.912, 9.622], [0.702, 3.181, 2.819], [7.177, 1.995, 7.807], [5.955, 0.462, 9.36], [9.107, 7.078, 0.445], [8.804, 0.418, 6.026], [9.862, 2.054, 0.917], [9.606, 5.722, 8.587], [4.548, 2.72, 7.868], [6.757, 8.216, 2.448], [5.278, 8.651, 5.102], [8.651, 0.24, 9.195]], "Si": [[4.372, 2.947, 9.519], [3.375, 8.825, 8.379], [6.501, 8.421, 6.06], [0.881, 2.902, 7.155], [0.249, 3.298, 1.217], [6.275, 10.318, 0.225]]}}, "run_times": ["melt and quench on the learned potential PET-MAD-S 1.6 (with VASP's single points, to correct its pressure), 6 runs (96 to 101 atoms): 3,184 to 3,463 s each on 4 vCPUs (Intel Xeon).", "r²SCAN+rVV10 relaxation in VASP, 6 runs (96 to 101 atoms): 200 to 628 s each on 16 vCPUs (AMD EPYC, Intel Xeon).", "r²SCAN response to a field in VASP, 4 runs (98 to 101 atoms): 1,032 to 1,999 s each on 16 vCPUs (AMD EPYC, Intel Xeon).", "r²SCAN+rVV10 force constants in VASP, 4 runs (98 to 101 atoms): 421 to 683 s each on 16 vCPUs (AMD EPYC, Intel Xeon).", "r²SCAN+rVV10 elastic constants in VASP, 6 runs (96 to 101 atoms): 675 to 1,085 s each on 16 vCPUs (AMD EPYC, Intel Xeon).", "HSE06 levels in VASP, 4 runs (98 to 101 atoms): 110 to 187 s each on 16 vCPUs (AMD EPYC, Intel Xeon).", "r²SCAN optical spectrum in VASP, 4 runs (98 to 101 atoms): 332 to 630 s each on 16 vCPUs (AMD EPYC, Intel Xeon)."]}